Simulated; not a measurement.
{"formula": "Ca3Pd5Ga6", "space_group": "Pmmn", "property": "electric field gradients and quadrupole couplings", "method": {"name": "r²SCAN", "program": "our DFT code", "known_error": "In our tests on 74 crystals, 83 quadrupole couplings of various elements lay typically 10% from the measured ones, and within 25% four times in five, though small ones can be far off."}, "notes": ["The gradients are for atoms at rest. Vzz is the tensor's principal value of largest size. A coupling is the size of eQVzz/h, for the isotope's tabulated quadrupole moment Q (Stone, IAEA, INDC(NDS)-0833, 2021). A site's number counts its element's sites in the structure's order."], "caution": "Some of these results are doubtful; see the notes after them.", "structure": {"origin_choice": 2, "cell": {"a": 4.267, "b": 12.758, "c": 9.385}, "sites": [["Ca", "2a", 0.25, 0.25, 0.2386], ["Ca", "4e", 0.25, 0.5569, 0.2503], ["Pd", "2a", 0.25, 0.25, 0.7042], ["Pd", "4e", 0.25, 0.1348, 0.9639], ["Pd", "4e", 0.25, 0.5885, 0.6311], ["Ga", "2b", 0.25, 0.75, 0.0693], ["Ga", "2b", 0.25, 0.75, 0.4671], ["Ga", "4e", 0.25, 0.0997, 0.5169], ["Ga", "4e", 0.25, 0.5678, 0.9099]], "relaxed_in": "r²SCAN", "starting_structure": "a calculated one from the Alexandria database"}, "values": {"sites": {"Ca1": {"Vzz_1e21_V_per_m2": -1.19, "asymmetry": 0.97, "isotope": "43Ca", "quadrupole_coupling_size_MHz": 1.17, "highest_NQR_line_MHz": 0.225}, "Ca2": {"Vzz_1e21_V_per_m2": 2.01, "asymmetry": 0.5, "isotope": "43Ca", "quadrupole_coupling_size_MHz": 1.99, "highest_NQR_line_MHz": 0.414}, "Pd1": {"Vzz_1e21_V_per_m2": -4.49, "asymmetry": 0.87, "isotope": "105Pd", "quadrupole_coupling_size_MHz": 71.6, "highest_NQR_line_MHz": 19.3}, "Pd2": {"Vzz_1e21_V_per_m2": 8.73, "asymmetry": 0.02, "isotope": "105Pd", "quadrupole_coupling_size_MHz": 139, "highest_NQR_line_MHz": 41.8}, "Pd3": {"Vzz_1e21_V_per_m2": -5.21, "asymmetry": 0.39, "isotope": "105Pd", "quadrupole_coupling_size_MHz": 83.2, "highest_NQR_line_MHz": 24.3}, "Ga1": {"Vzz_1e21_V_per_m2": 9.15, "asymmetry": 0.57, "Vzz_axis": "along c", "isotope": "69Ga", "quadrupole_coupling_size_MHz": 37.8, "highest_NQR_line_MHz": 19.9}, "Ga2": {"Vzz_1e21_V_per_m2": 2.68, "asymmetry": 0.18, "Vzz_axis": "along a", "isotope": "69Ga", "quadrupole_coupling_size_MHz": 11.1, "highest_NQR_line_MHz": 5.58}, "Ga3": {"Vzz_1e21_V_per_m2": 3.73, "asymmetry": 0.79, "Vzz_axis": "towards a neighbouring Pd", "isotope": "69Ga", "quadrupole_coupling_size_MHz": 15.4, "highest_NQR_line_MHz": 8.47}, "Ga4": {"Vzz_1e21_V_per_m2": 2.85, "asymmetry": 0.82, "Vzz_axis": "at 86° to its shortest bond (to Pd)", "isotope": "69Ga", "quadrupole_coupling_size_MHz": 11.8, "highest_NQR_line_MHz": 6.52}}}, "ground_state": {"method": "r²SCAN", "program": "our DFT code", "energy_above_hull_meV_per_atom": 24, "magnetic_order": "none"}, "notes_on_the_results": {"notes": ["At Ga4, a coarser mesh of k-points changes the gradient by 5%.", "By Löwdin's projections, Ga1's p orbital along the axis of Vzz holds 0.69 electrons, and the two across it 0.82 each on average; Ga3's p orbital along the axis of Vzz holds 0.67 electrons, and the two across it 0.77 each on average; Ga4's p orbital along the axis of Vzz holds 0.73 electrons, and the two across it 0.78 each on average. These counts move charge from anions to cations, so they compare only between sites with like neighbours, and to about 0.03 electron. In our tests an imbalance of under 0.2 electron followed the gradient poorly.", "The gradient at Pd1, Pd2 and Pd3 is what is left of large parts that cancel. In our repeats of gradients over 0.3 × 10²¹ V/m² that passed our other checks, our DFT code's and VASP's sizes differed by over a quarter at 3 of 36 sites of Pd and 12 of 55 of Pt.", "At Ca1, Ca2, Pd1, Pd2 and Pd3, a coarser mesh of k-points may change the gradient by up to a quarter, or by 0.04 × 10²¹ V/m² where it is small.", "Where the asymmetry is near 1, Vzz's sign and axis say little."]}, "run_times": {"this_property": ["Our DFT code, r²SCAN single point with electric field gradients, 2 runs (28 atoms): 33 s (120 k-points) and 34 s (192 k-points) on 16 vCPUs (Intel Xeon).", "Our DFT code, r²SCAN single point (28 atoms, 192 k-points): 61 s on 16 vCPUs (Intel Xeon).", "Together these used 34 vCPU-minutes."]}}